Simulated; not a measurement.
{"formula": "Cs2LiPO4", "space_group": "Cmc2_1", "property": "Seebeck coefficient against doping and temperature", "of": {"carriers": "holes"}, "method": {"name": "Boltzmann equation at a constant relaxation time, on HSE06's bands with spin–orbit coupling, as our own script fitted them to its levels and r²SCAN's", "program": "The DFT code and BoltzTraP2 26.3.1", "known_error": "In our only tests with gaps over 1 eV in r²SCAN, on three oxides and TiCoSb, whose gaps reach 2.2 eV, it fell short of all 14 measured coefficients, typically by a third. Our checks add no k-points between the lines that a note describes, so a value can occasionally be off by several times what they show, above all where many bands cross near an edge, as in a supercell."}, "notes": ["Each mass is that of one parabolic band with as many holes and the same conductivity or Seebeck coefficient.", "While one sign of carrier conducts, the coefficient depends on how the relaxation time changes with energy, and not on its length. The second set of values has scattering in proportion to the density of states, which in doped crystals missed measurements by more, nearly always falling short, and sometimes had the wrong sign.", "Doping only moves the Fermi level in the static crystal's bands, which is crude at 10²¹ per cm³. Phonon drag and polarons are left out, and whether the crystal can be so doped or so heated isn't calculated.", "The remaining notes are on the crystal's structure and ground state.", "The gap in r²SCAN is typically 20 to 30% too narrow, by our tests."], "caution": "Some of these results are doubtful; see the notes after them.", "values": {"net_doping_per_cm3": [1e+18, 1e+19, 1e+20, 1e+21], "seebeck_coefficient_microvolt_per_K": {"300 K": [755, 556, 358, 159], "600 K": [814, 616, 418, 220], "900 K": [856, 657, 459, 262]}, "seebeck_coefficient_with_scattering_by_density_of_states_microvolt_per_K": {"300 K": [738, 540, 341, 138], "600 K": [789, 591, 392, 193], "900 K": [833, 635, 436, 239]}, "seebeck_coefficient_by_axis_microvolt_per_K": {"a": {"300 K": [752, 554, 355, 155], "600 K": [807, 608, 410, 211], "900 K": [846, 648, 450, 252]}, "b": {"300 K": [null, null, null, null], "600 K": [null, null, null, null], "900 K": [null, null, null, null]}, "c": {"300 K": [772, 574, 376, 180], "600 K": [850, 652, 454, 259], "900 K": [890, 692, 494, 296]}}, "conductivity_over_relaxation_time_1e18_per_ohm_m_s": {"300 K": [0.0043, 0.043, 0.43, 3.9], "600 K": [0.0027, 0.027, 0.27, 2.5], "900 K": [0.0019, 0.019, 0.19, 1.8]}, "conductivity_over_relaxation_time_by_axis_1e18_per_ohm_m_s": {"a": {"300 K": [0.011, 0.11, 1.1, 10], "600 K": [0.0068, 0.068, 0.68, 6.2], "900 K": [0.0046, 0.046, 0.46, 4.3]}, "b": {"300 K": [null, null, null, null], "600 K": [null, null, null, null], "900 K": [null, null, null, null]}, "c": {"300 K": [0.0017, 0.017, 0.17, 1.6], "600 K": [0.0013, 0.013, 0.13, 1.3], "900 K": [0.0011, 0.011, 0.11, 1.1]}}, "fermi_level_below_the_valence_band_top_eV": {"300 K": [-0.18, -0.12, -0.06, 0.01], "600 K": [-0.41, -0.29, -0.17, -0.04], "900 K": [-0.65, -0.47, -0.29, -0.11]}, "conductivity_mass_in_electron_masses": {"300 K": [6.5, 6.5, 6.6, 7.1], "600 K": [10, 10, 10, 11], "900 K": [15, 15, 15, 16]}, "seebeck_mass_in_electron_masses": {"300 K": [7.6, 7.6, 7.5, 6.6], "600 K": [6.0, 6.0, 6.0, 5.7], "900 K": [5.5, 5.5, 5.5, 5.4]}, "highest_power_factor_over_relaxation_time_1e10_W_per_m_K2_s": {"300 K": 10, "600 K": 12, "900 K": 12}, "doping_at_that_power_factor_per_cm3": {"300 K": 7e+20, "600 K": 1e+21, "900 K": 1e+21}, "seebeck_coefficient_at_that_power_factor_microvolt_per_K": {"300 K": 188, "600 K": 220, "900 K": 262}, "gap_of_these_bands_eV": 6.29}, "structure": {"cell": {"a": 5.831, "b": 12.094, "c": 8.043}, "sites": [["Cs", "4a", 0, 0.0746, 0], ["Cs", "4a", 0, 0.3962, 0.1411], ["Li", "4a", 0, 0.209, 0.4114], ["P", "4a", 0, 0.2957, 0.697], ["O", "4a", 0, 0.1705, 0.6522], ["O", "4a", 0, 0.358, 0.5282], ["O", "8b", 0.2177, 0.3253, 0.7976]], "relaxed_in": "r²SCAN", "starting_structure": "a calculated one from the Open Quantum Materials Database"}, "ground_state": {"method": "r²SCAN", "program": "dft", "energy_above_hull_meV_per_atom": 0, "magnetic_order": "none"}, "notes_on_the_results": {"notes": ["The holes are so heavy that they may hop rather than move in bands, which the calculation assumes.", "The bands are r²SCAN's, corrected by a fit to HSE06's own levels at 38 k-points. Near the edges the fit misses a point that is left out of it by about 1 meV, on average.", "The bands have a gap of 6.29 eV, against a gap of 5.38 eV in r²SCAN with spin–orbit coupling.", "Within 0.3 eV of their top, the valence bands have maxima at the zone-boundary point k = (0, 1, 0) (one valley), at the zone-boundary point k = (0, 1, 0.5) (one valley, 0.03 eV lower), at the zone-boundary point k = (0, 1, 0) (one valley, 0.11 eV lower), at the zone-boundary point k = (0, 1, 0.5) (one valley, 0.21 eV lower) and further off at other points. Here k is in the reciprocal axes of the conventional cell. Valleys with a barrier of under 15 meV between them count as one. Where two bands cross, the interpolation can make the crossing look like a valley.", "The sums count the calculated bands' states within 1.2 eV of the band edges, with BoltzTraP2's limit on the Fermi function's argument (fd._FD_XMAX) set to 60. For the second set, our script finds the mean squared velocity at each energy in bins of 0.005 meV, on up to eight randomly shifted k-meshes.", "BoltzTraP2 interpolated the bands from 337 k-points that symmetry leaves distinct, and misses further points near the edges by about 1 meV. The crystal's lattice planes lie up to 8.0 Å apart, so each k-point near a band edge was put on a line of 16 across the zone, at right angles to those planes. As a check, the sums were repeated with lines of half as many, and with a Fourier series that is smoother from one line to the next, each time with other random shifts. That changes the given tables of Seebeck coefficients and conductivities by 5% or less, with a coefficient's size taken as at least 86 μV/K and at most 500. Any that it changes by over 5%, or doesn't give, is null, as is an axis's coefficient wherever its conductivity is. So is any mass or power factor that rests on one, or itself changes by over 10%, or whose best doping isn't settled. The values along an axis are null wherever it conducts under 2% as well as the best, since the fit's errors of a few meV can exceed the bands' own dispersion along it.", "The values without an axis are for grains of all orientations side by side. It can conduct under 5% as well along b as it does at best, so the coefficient there is of little use.", "The highest power factor is sought among the dopings of 10¹⁷ to 10²¹ per cm³ that give the coefficient the carriers' own sign, and leave the Fermi level within 0.5 eV of the gap. At 600 and 900 K it is still rising at one of those limits."]}, "run_times": {"this_property": ["r²SCAN+SOC single point with band energies, 4 runs (16 atoms, 45 k-points): from 16 s (bands at 8 k-points) to 44 s (bands at 85 k-points) on 16 vCPUs (AMD EPYC), summing to 1.7 min.", "Gaussian-process model of a hybrid's correction to the bands, 3 runs: 2 s each on 4 vCPUs (AMD EPYC), summing to 6 s.", "HSE06+SOC single point with band energies, 2 runs (16 atoms, 18 k-points, light settings): 2.7 min (bands at 12 k-points) and 3.4 min (bands at 18 k-points) on 16 vCPUs (AMD EPYC).", "r²SCAN+SOC single point with band energies, 2 runs (16 atoms, 45 k-points, bands at 116 k-points): 81 to 83 s each on 16 vCPUs (Intel Xeon).", "BoltzTraP2, band interpolation and Boltzmann transport, 3 runs (16 atoms, 18 bands): from 24 s to 33 s (both of those: 337 irreducible k-points) on 4 vCPUs (AMD EPYC), summing to 84 s.", "BoltzTraP2, band interpolation and search for valleys (16 atoms, 18 bands, 111 irreducible k-points): 5 s on 4 vCPUs (AMD EPYC).", "Together these used 2.9 vCPU-hours."]}}